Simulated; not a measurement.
{"formula": "CaAgSb", "space_group": "Pnma", "property": "point defect", "of": {"defect": "Li on Ca's site"}, "method": {"name": "HSE06 supercell at one k-point, with the atoms held where r²SCAN left them after a search in PBEsol, and corrected for its size", "program": "VASP 6.6.1, with our DFT code for the band gap and the permittivities, and pydefect 0.10.1 for the correction", "known_error": "Only two deep acceptors' levels were checked, which were 0.06 and 0.13 eV deeper than measured."}, "notes": ["Charges from +1 to −1 were calculated, in a supercell of 48 atoms whose images lie 11.5 Å apart. There, at one mean-value k-point, away from Γ, VASP relaxed six defect structures with PBEsol, and then, with r²SCAN, the best at each charge that the defect held. A relaxation stops, often at its first step in the second functional, once it is predicted to gain under 4 meV more in the first or 8 meV in the second, and that gain is counted. One that runs out of steps may have up to 50 meV left. The size correction (after Kumagai and Oba) uses a static permittivity of 19 to 21 by axis.", "Only the nearest neighbours are listed, so longer bonds may be left out.", "A shallow level's depth isn't the hybrid's own, since the model takes its mass and permittivity from the study in r²SCAN.", "The remaining notes are on the crystal's structure and ground state.", "A real form can lie above another if it is made at high pressure or temperature. DFT can also misrank two forms, as r²SCAN puts rutile above anatase, and hcp Co above bcc."], "caution": "Some of these results are doubtful; see the notes after them.", "structure": {"cell": {"a": 7.713, "b": 4.586, "c": 8.47}, "sites": [["Ca", "4c", 0.0223, 0.25, 0.1932], ["Ag", "4c", 0.1382, 0.25, 0.5634], ["Sb", "4c", 0.2566, 0.25, 0.8847]], "relaxed_in": "r²SCAN", "starting_structure": "a measured one from the Crystallography Open Database"}, "values": {"host_band_gap_eV": 0.42, "stable_charges": [0, -1], "transition_levels": [{"charges": "0/-1", "above_valence_band_eV": 0.0, "below_conduction_band_eV": 0.42, "kind": "shallow acceptor"}]}, "ground_state": {"method": "r²SCAN", "program": "our DFT code", "energy_above_hull_meV_per_atom": 7, "magnetic_order": "none"}, "notes_on_the_results": {"notes": ["VASP then ran HSE06 on two of the defect's structures and on the perfect cell, with the atoms held. Those are the states that were stable in r²SCAN or might become so, and the hybrid hasn't tested any other charge. The valence-band top is the perfect cell's highest level, moved by r²SCAN's step from its k-point to the true top, and the gap of 0.4 eV is HSE06's by our DFT code. These values leave out spin–orbit coupling, which narrows the ground state's gap by 0.07 eV.", "As the Fermi level rises through the gap, the defect's charge goes from 0 to −1. (0/−1) is shallow: no deeper state of its hole was found, and a hydrogen-like model with a calculated band mass of 0.17 free-electron masses binds it by under 0.01 eV. No positive state was found to be stable in the gap.", "Counting from the valence-band top, the study from r²SCAN's energies, in the same gap, has (0/−1) shallow, under 0.01 eV from the valence-band top by a hydrogen-like model.", "At a charge of −1, it has 5 Sb at 3.05 to 3.29 Å and 6 Ag at 3.19 to 3.69 Å, where Ca had 5 Sb at 3.18 to 3.29 Å and 6 Ag at 3.26 to 3.67 Å.", "In HSE06 some of the charge is in a band at a charge of 0, so that state is left out.", "These further numbers aren't settled. A state at a charge of 0 isn't counted, since some of the charge is in a band. If it is counted, then by HSE06's own states, at 0 and −1, (0/−1) lies 0.45 eV inside the valence band. The energy of so spread a hole depends on the cell. At its one k-point, the perfect crystal's highest filled level lies 0.69 eV below the valence-band top, and the hole gains up to 0.11 eV by exchange with itself.", "The remaining notes are on the crystal's structure and ground state.", "The crystal lies 7 meV per atom above another structure of this formula, one built by analogy with a form of CaAgAs, in space group P-62m.", "In r²SCAN, a gap as narrow as this crystal's is often half the real one, or less."]}, "run_times": {"this_property": ["Our DFT code, r²SCAN single point (12 atoms, 45 k-points): 9 s on 4 vCPUs (AMD EPYC).", "Our DFT code, HSE06 single point with band energies, 4 runs (12 atoms, 54 k-points): from 2.4 min (bands at 4 k-points) to 4.7 min (bands at 13 k-points) on 16 vCPUs (AMD EPYC), summing to 13 min.", "Our DFT code, r²SCAN single point with band energies (12 atoms, 72 k-points, bands at 4 k-points): 13 s on 4 vCPUs (AMD EPYC).", "Our DFT code, r²SCAN DFPT Γ-point phonons, permittivity and Born charges with their ground state (12 atoms, 144 k-points, further k-points of its own for the field's response): 4.0 min on 16 vCPUs (AMD EPYC).", "pydefect, finite-size charge corrections, 6 runs: 2 to 3 s each on 4 vCPUs, summing to 17 s.", "Its runs, timed or not, include those on the perfect crystal, and the semilocal search for the defect's structures."]}}